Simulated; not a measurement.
{"formula": "MgTi4Se8", "space_group": "R-3m", "property": "band gap", "method": {"name": "HSE06, without phonons or spin–orbit coupling", "program": "dft", "known_error": "In our tests on 44 magnetic insulators of 3d metals, HSE06 missed the measured gap, mostly an edge of absorption, by 0.7 eV on average, and was usually too wide."}, "notes": ["The least direct gap is taken within one spin.", "HSE06 can hold up moments and open a false gap in a compound that is really a metal, as many with one d electron or a mixed valence are.", "Coordinates of k are in the reciprocal axes of the conventional cell.", "The remaining notes are on the crystal's structure and ground state.", "Without a U, r²SCAN can turn an insulating sulfide or selenide with moments into a metal, as r²SCAN did GaV₄S₈ in our tests, though most such metals had no gap in HSE06 either.", "r²SCAN can give a metal moments that are too large, or that the real one lacks, and can choose the wrong order."], "caution": "Some of these results are doubtful; see the notes after them.", "structure": {"cell": {"a": 7.2, "c": 19.447}, "sites": [["Mg", "3a", 0, 0, 0], ["Ti", "3b", 0, 0, 0.5], ["Ti", "9d", 0.5, 0, 0.5], ["Se", "6c", 0, 0, 0.2437], ["Se", "18h", 0.1662, 0.8338, 0.5789]], "relaxed_in": "r²SCAN", "starting_structure": "a calculated one, made by putting other elements into a structure from the Materials Project or the Crystallography Open Database and relaxing it with the learned potential PET-OMat"}, "values": {"band_gap_eV": 0.06, "gap_type": "indirect", "valence_top_at": "zone-boundary point k = (0, 0.5, 1)", "conduction_bottom_at": "Γ", "least_direct_gap_eV": 0.16, "least_direct_gap_at": "Γ", "sizes_of_the_largest_moments_within_atomic_spheres_μB": {"Ti": 0.81}}, "ground_state": {"method": "r²SCAN", "program": "dft", "energy_above_hull_meV_per_atom": 20, "band_gap_eV": 0.0, "magnetic_order": "ferromagnetic"}, "notes_on_the_results": {"notes": ["Both edges belong to the majority spin.", "HSE06's state is the lower of two that were found with the d or f orbitals filled differently, by 15 meV per atom.", "The remaining notes are on the crystal's structure and ground state.", "Another structure of this formula, one from Alexandria in space group C2/m, lies 17 meV per atom below the crystal."]}, "run_times": {"this_property": ["HSE06 single point with band energies (13 atoms, 4×4×4 k-mesh, bands at 7 k-points, spin-polarised): 98 s on 16 vCPUs (AMD EPYC).", "HSE06 single point with band energies, 3 runs (13 atoms, 4×4×4 k-mesh, bands at 7 k-points, spin-polarised): 4.0 to 5.7 min each on 32 vCPUs (Intel Xeon), summing to 15 min.", "PBEsol+U single point, 8 runs (13 atoms, 2×2×2 k-mesh, spin-polarised): 17 s to 5.7 min each on 4 vCPUs, summing to 14 min.", "PBEsol+U search for the lowest filling of the orbitals (13 atoms, 2×2×2 k-mesh, spin-polarised, light settings): 8.5 min on 4 vCPUs (Intel Xeon).", "PBEsol+U single point (13 atoms, 2×2×2 k-mesh, spin-polarised): 13 s on 4 vCPUs (Intel Xeon).", "Together these used 9.9 vCPU-hours."]}}